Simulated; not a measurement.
{"guest": "Sn", "face": "C49-TiSi₂(021)", "about": "Sn in place of Si, from the face inwards. That bears on whether it gathers at the face of a growing film of TiSi2, or is buried in it. The face was cut from the crystal with a = 3.54, b = 13.59, c = 3.57 Å, with Si outermost. By rev-vdW-DF2's static energies this ending would take up more Si even at the film's Si-poor limit, so the real face would probably be partly covered.", "method": "Plane-wave PAW DFT in VASP 6.6.1, with its usual datasets at 450 eV. rev-vdW-DF2 made the structures, from the proposals of the learned potential PET-MAD. RPBE, BEEF-vdW and r²SCAN+rVV10 are single points on those, with all lengths scaled to each one's own lattice. The face is an ideal one, in a small cell with no other defect, and energies are electronic unless they say otherwise. The slab is Ti24Si48, 11.8 Å thick with its lowest 24 atoms held, in a cell of 0.81 nm² by 25.3 Å. Its k-mesh is 2×2 shifted for structures and 4×4 shifted for energies, which are extrapolated from a Gaussian smearing of 0.2 eV, and have a dipole correction. The slab's runs have no spin, and each state was tested for a magnet from one start in rev-vdW-DF2. Against rev-vdW-DF2's, lengths are +0.8% in RPBE, -0.1% in BEEF-vdW, -0.4% in r²SCAN+rVV10. The guest is counted from solid α-Sn, and the atom that it replaces from solid Si, which needn't be in equilibrium with this compound.", "search": "One Si atom was replaced in each of 4 of its planes, which belong to 2 unlike sublattices. Energies are compared within each. At each site, PET-MAD relaxed 32 starts up to 1.5 Å off the site, and DFT the lowest one or two that stayed within 2.4 Å of it and left the other atoms on theirs. Any structure in which whole planes of the film had slid was set aside, even if lower, since these values are for the unfaulted film. The guest may be lower between the atoms, on top of the face, or where a neighbour has filled the site, none of which is sought here, and nor is any barrier.", "known_errors": ["Our check against measurements, mostly quoted ones, had only lone atoms in pure metals, with no halogen and only two on a lattice site. It added the interstitials' zero-point energies. For the deepest H's energy against the enthalpy of solution in the bulk, in 14 cases (H), rev-vdW-DF2 was off by a mean 0.11 eV (24% of their mean size), and by 21% in the changes between them, which met our mark. The first figure is 42% in RPBE, 52% in BEEF-vdW and 23% in r²SCAN+rVV10. For the face's state against the deepest, beside the enthalpy of segregation, in 15 cases (C, S, Si and H), rev-vdW-DF2 was off by a mean 0.29 eV (23% of their mean size), and by 56% in the changes between them, which missed our mark. The first figure is 25% in RPBE, 25% in BEEF-vdW and 30% in r²SCAN+rVV10. Those on a lattice site were off by 0.70 eV (50%) and 0.75 eV (79%), against measurements that we had marked beforehand as weak.", "In random samples, the differences between a case's states and tops moved by a mean 0.01 eV (1% of their mean size) and at most 0.10 eV, in 174 cases, with two more k-points each way in rev-vdW-DF2. Lone atoms' formation energies then moved by a mean 0.01 eV (1% of their mean size) and at most 0.14 eV, in 171 cases. The Bader charges' grid wasn't tested.", "Our DFT code, a second code with its own datasets, differed on the energies between states and tops by a mean 0.02 eV (1% of their mean size) and at most 0.14 eV, in 122 cases, and in r²SCAN+rVV10 by a mean 0.02 eV (1% of their mean size) and at most 0.15 eV, in 122 cases. It didn't repeat the formation energies.", "On lattice sites, a larger slab moved those differences in rev-vdW-DF2 by a mean 0.11 eV (13% of their mean size) and at most 0.53 eV, in 18 cases, and the formation energies by a mean 0.09 eV (5% of their mean size) and at most 0.59 eV, in 20 cases.", "Between the atoms, a larger slab moved those differences in rev-vdW-DF2 by a mean 0.08 eV (4% of their mean size) and at most 0.37 eV, in 9 cases, and the formation energies by a mean 0.05 eV (4% of their mean size) and at most 0.20 eV, in 9 cases.", "With three times the starts, on the same potential, 1 of 119 states and 1 of 15 tops were new or over 0.05 eV lower."], "sites": [{"site_under_the_outermost_atoms_Å": 0.0, "sublattice": "A", "the_guest_lies": "in the site", "formation_energy_eV": {"rev-vdW-DF2": -0.3, "RPBE": -0.23, "BEEF-vdW": -0.3, "r²SCAN+rVV10": -0.26, "range": "0.07 eV, 26% of their mean size", "signs": "agree"}, "energy_over_that_at_5.4_Å_eV": {"rev-vdW-DF2": -1.79, "RPBE": -1.87, "BEEF-vdW": -2.02, "r²SCAN+rVV10": -1.84, "range": "0.23 eV, 12% of their mean size", "signs": "agree"}, "in_rev-vdW-DF2": {"move_off_the_site_Å": 0.52, "height_over_the_clean_face's_outermost_atoms_Å": 0.51, "nearest_neighbours_Å": {"Si": [2.71], "Ti": [2.98, 2.98, 3.0, 3.0]}, "bader_charge_e": -0.19, "largest_move_of_a_film_atom_Å": 0.14, "it_and_its_neighbours_Å": "Sn 0.00 0.00 0.51; Si -0.26 0.18 -2.19; Ti -0.44 2.49 -1.07; Ti -2.49 -0.46 -1.07; Ti 2.28 0.64 -1.34; Ti 0.21 -2.36 -1.34"}}, {"site_under_the_outermost_atoms_Å": 0.3, "sublattice": "B", "the_guest_lies": "in the site", "formation_energy_eV": {"rev-vdW-DF2": -0.48, "RPBE": -0.39, "BEEF-vdW": -0.46, "r²SCAN+rVV10": -0.44, "range": "0.09 eV, 20% of their mean size", "signs": "agree"}, "energy_over_that_at_5.1_Å_eV": {"rev-vdW-DF2": -1.74, "RPBE": -1.75, "BEEF-vdW": -1.91, "r²SCAN+rVV10": -1.72, "range": "0.19 eV, 11% of their mean size", "signs": "agree"}, "in_rev-vdW-DF2": {"move_off_the_site_Å": 0.51, "height_over_the_clean_face's_outermost_atoms_Å": 0.24, "nearest_neighbours_Å": {"Si": [2.83, 2.83, 3.35], "Ti": [2.96, 3.04, 3.04]}, "bader_charge_e": -0.04, "largest_move_of_a_film_atom_Å": 0.07, "it_and_its_neighbours_Å": "Sn 0.00 0.00 0.24; Si 1.64 1.00 -1.84; Si -0.36 -1.89 -1.83; Ti 2.18 -1.51 -1.07; Ti -0.50 2.55 -1.34; Ti -2.57 -0.44 -1.34; Si -2.75 1.90 -0.01"}}, {"site_under_the_outermost_atoms_Å": 5.1, "sublattice": "B", "the_guest_lies": "in the site", "formation_energy_eV": {"rev-vdW-DF2": 1.25, "RPBE": 1.36, "BEEF-vdW": 1.44, "r²SCAN+rVV10": 1.28, "range": "0.19 eV, 14% of their mean size", "signs": "agree"}, "in_rev-vdW-DF2": {"move_off_the_site_Å": 0.05, "height_over_the_clean_face's_outermost_atoms_Å": -5.05, "nearest_neighbours_Å": {"Si": [2.65, 2.65, 2.65, 2.65, 3.16, 3.16, 3.19, 3.21], "Ti": [2.72, 2.74, 2.74, 2.78]}, "bader_charge_e": -0.21, "largest_move_of_a_film_atom_Å": 0.17, "it_and_its_neighbours_Å": "Sn 0.00 0.00 -5.05; Si 1.79 1.00 -6.72; Si -0.30 -2.02 -6.72; Si -1.76 -1.05 -3.37; Si 0.36 2.02 -3.37; Ti -2.17 1.50 -4.40; Ti 0.47 -2.54 -4.12; Ti 2.54 0.46 -4.12; Ti -0.75 0.52 -7.67; Si -2.89 -0.14 -6.32; Si -0.89 2.75 -6.32; Si 1.29 -0.89 -2.27; Si 2.62 -1.81 -5.40"}}, {"site_under_the_outermost_atoms_Å": 5.4, "sublattice": "A", "the_guest_lies": "in the site", "formation_energy_eV": {"rev-vdW-DF2": 1.49, "RPBE": 1.64, "BEEF-vdW": 1.72, "r²SCAN+rVV10": 1.59, "range": "0.23 eV, 14% of their mean size", "signs": "agree"}, "in_rev-vdW-DF2": {"move_off_the_site_Å": 0.12, "height_over_the_clean_face's_outermost_atoms_Å": -5.41, "nearest_neighbours_Å": {"Si": [2.58, 2.69, 3.11, 3.11, 3.12], "Ti": [2.65, 2.65, 2.69, 2.69, 2.88, 2.88]}, "bader_charge_e": -0.48, "largest_move_of_a_film_atom_Å": 0.26, "it_and_its_neighbours_Å": "Sn 0.00 0.00 -5.41; Si 1.99 -1.37 -6.31; Ti -0.06 2.30 -4.09; Ti -2.17 -0.75 -4.09; Si 0.76 -0.53 -2.89; Ti 1.36 1.28 -7.35; Ti -0.72 -1.72 -7.35; Ti 2.69 0.30 -4.42; Ti 0.67 -2.62 -4.42; Si -0.81 2.73 -6.66; Si -2.84 -0.21 -6.66; Si -2.55 1.76 -5.04"}}], "run_times": ["rev-vdW-DF2 single points on a crystal at several volumes in VASP, 3 runs (2 to 6 atoms): 395 to 1,139 s each on 16 vCPUs (AMD EPYC).", "RPBE single points on a crystal at several volumes in VASP, 3 runs (2 to 6 atoms): 23 to 303 s each on 16 vCPUs (AMD EPYC, Intel Xeon).", "BEEF-vdW single points on a crystal at several volumes in VASP, 3 runs (2 to 6 atoms): 395 to 1,017 s each on 16 vCPUs (AMD EPYC, Intel Xeon).", "r²SCAN+rVV10 single points on a crystal at several volumes in VASP, 3 runs (2 to 6 atoms): 303 to 1,072 s each on 16 vCPUs (AMD EPYC).", "a search with the learned potential PET-MAD, 5 runs (72 atoms): 41 to 58 s each on 16 vCPUs (AMD EPYC, Intel Xeon).", "rev-vdW-DF2 relaxation of a slab in VASP, with the learned potential PET-MAD choosing the steps, 7 runs (72 atoms): 470 to 910 s each on 16 vCPUs (AMD EPYC, Intel Xeon).", "rev-vdW-DF2 single point on a slab in VASP, with Bader's charges by critic2, 5 runs (72 atoms): 879 to 2,917 s each on 16 vCPUs (AMD EPYC, Intel Xeon).", "RPBE, BEEF-vdW and r²SCAN+rVV10 single points on a slab in VASP, 5 runs (72 atoms): 4,184 to 7,823 s each on 16 vCPUs (AMD EPYC, Intel Xeon).", "rev-vdW-DF2 test for spin in VASP, 5 runs (72 atoms): 951 to 1,034 s each on 16 vCPUs (AMD EPYC, Intel Xeon)."]}